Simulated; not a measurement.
{"formula": "Gd3Ag2Al7", "space_group": "R-3m", "property": "magnetic ground state among collinear orders", "method": {"name": "r²SCAN", "program": "dft", "known_error": "On compounds whose moments are Gd's in our tests, it told rightly whether a magnet has a net moment or is an antiferromagnet in 74 of 88, and gave a net moment to 14 of the 68 antiferromagnets. Its competing phases and elements may have used one too. Put on one zero, their energies agreed within 0.13 meV per atom in nine of ten, but about one magnetic run in fifty ended in another state."}, "notes": ["The moments are spins alone, and a site's is that within a sphere whose radius is about 0.4 of its atom's shortest bond.", "A label such as Gd1 counts that element's sites, in the structure's order.", "r²SCAN can choose the wrong magnetic order in a metal."], "caution": "Some of these results are doubtful; see the notes after them.", "structure": {"cell": {"a": 5.564, "c": 26.307}, "sites": [["Gd", "3a", 0, 0, 0], ["Gd", "6c", 0, 0, 0.1425], ["Ag", "6c", 0, 0, 0.3356], ["Al", "3b", 0, 0, 0.5], ["Al", "18h", 0.1632, 0.8368, 0.2504]], "relaxed_in": "r²SCAN", "starting_structure": "a measured one from the Crystallography Open Database"}, "values": {"magnetic_order": "ferromagnetic", "kind_of_order_is_decided_in_this_method": false, "net_moment_μB_per_formula_unit": 22.2, "magnetisation_T": 1.1, "site_moments_μB": {"Gd1": 7.19, "Gd2": 7.28, "Al1": -0.05, "Al2": -0.04}, "spin_polarisation_at_fermi_level_percent": -19, "list_of_orders": [{"order": "spins opposed in 1/3 of the Gd2–Gd2 pairs at 3.45 Å and none of the Gd1–Gd2 pairs at 3.75 Å", "energy_meV_per_magnetic_atom": -0.7}, {"order": "parallel spins", "energy_meV_per_magnetic_atom": 0}, {"order": "spins opposed in none of the Gd2–Gd2 pairs at 3.45 Å and all of the Gd1–Gd2 pairs at 3.75 Å", "energy_meV_per_magnetic_atom": 9.9}, {"order": "spins opposed in all of the Gd2–Gd2 pairs at 3.45 Å and all of the Gd1–Gd2 pairs at 3.75 Å", "energy_meV_per_magnetic_atom": 31}]}, "ground_state": {"method": "r²SCAN", "program": "dft", "energy_above_hull_meV_per_atom": 0}, "notes_on_the_results": {"notes": ["By their coarse meshes of k-points, the list's energies can be several meV off.", "The polarisation is averaged over about 0.1 eV, and is negative since it favours the minority spin.", "The magnetic order is undecided, since the lowest states are too close to rank with confidence. One of them has opposed spins and no net moment, and the values are for another.", "This is the lowest state found from 11 collinear starts. The list's distances and energies, per Gd, are from rougher runs with fewer k-points, on the structure relaxed from parallel spins. With the two compared states relaxed and with the full k-points, the best other state lies 0.5 meV per Gd higher. The list leaves out further states, from +13.1 up."]}}